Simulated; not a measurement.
{"formula": "Sc6Mg2CS", "space_group": "Fm-3m", "property": "optical response and colour of a metal", "method": {"name": "r²SCAN", "program": "dft", "known_error": "In our tests on 21 metals, its reflectance near 633 nm missed the measured one by 4 percentage points in the median, but by 19 to 28 in copper, TiN and AuAl₂, and in an earlier test by 38 in VN."}, "notes": ["The spectrum is that of independent particles, without local fields or spin–orbit coupling. The free electrons' damping isn't calculated, but taken as 0.1 eV. The transitions between bands are smeared by 0.1 eV, and their lifetimes, which would smooth peaks and dips, are left out.", "A reflectance is a flat surface's at normal incidence, and the colour is that of its mirror reflection in daylight. They and ε are means over polarisations. The film is free-standing and has that mean ε, and the sunlight is AM1.5G. The sphere is far smaller than the wavelength, and a value for a range is a mean over photon energy.", "These are the figures of the magnetic order that is given, and can change much with that order. The plasma energy and colour can be far off if the moments are false.", "The lowest plasmon is taken as the first energy at which ε₁ rises through zero with an ε₂ under 2, or under 5 if that zero is sharp. The strongest peak of energy loss can lie far higher. Over 8 eV ε₁ often grazes zero, so the plasmon can be many eV wide, and another zero could have counted. Its energy hasn't been tested against measurement."], "caution": "The crystal's structure or ground state is in some doubt; see the notes after the results.", "structure": {"cell": {"a": 9.498}, "sites": [["Sc", "24e", 0.236, 0, 0], ["Mg", "8c", 0.25, 0.25, 0.25], ["C", "4a", 0, 0, 0], ["S", "4b", 0.5, 0.5, 0.5]], "relaxed_in": "r²SCAN", "starting_structure": "a guess, made by putting other elements into another crystal's structure, and relaxing or resizing it with learned potentials"}, "values": {"unscreened_plasma_energy_of_free_electrons_eV": 1.53, "lowest_plasmon_eV": 12.99, "interband_onset_eV": null, "reflectance_percent": {"450 nm": 47, "550 nm": 51, "633 nm": 52, "650 nm": 51}, "permittivity_at_633_nm": {"ε1": 3.6, "ε2": 21}, "interband_ε2": {"0.5 eV": 33, "0.75 eV": 24, "1 eV": 18, "1.25 eV": 16, "1.5 eV": 13, "2 eV": 20, "3 eV": 9.5, "5 eV": 7.3}, "colour_CIELAB": {"L*": 76, "a*": 1, "b*": 4, "C*": 4}, "sunlight_absorbed_by_an_opaque_piece_percent": 53, "daylight_through_a_10_nm_film_percent": 28, "absorption_of_a_small_sphere_in_water_um2_per_um3": {"400 to 700 nm": 19, "700 to 1350 nm": 5.6}, "mean_interband_ε2_from_800_to_2500_nm": 20}, "ground_state": {"method": "r²SCAN", "program": "dft", "energy_above_hull_meV_per_atom": 2, "magnetic_order": "ferromagnetic", "kind_of_order_is_decided_in_this_method": false}, "notes_on_the_results": {"notes": ["The mean ε₁ first rises through zero at 0.18 eV, but with an ε₂ of 75 that is too damped to count as a plasmon. The lowest zero that is sharp, or has little loss, is the plasmon at 12.99 eV.", "Up to 8 eV, the mean ε₂ of the transitions between bands has local peaks of 21 at 1.9 eV, 9.5 at 4.6 eV and 5.6 at 6.8 eV. It is already over 1 at 0.3 eV, the lowest energy that is looked at, so no onset is given. A clear window, in which it stays under 1 just above the plasmon, is looked for only where the plasmon lies under 5 eV.", "Between 0.5 and 5 eV, a small sphere of it in water absorbs with its most prominent peak at 4.08 eV, where its cross-section for each volume is 50 μm² per μm³ and ε is 0.41 + 6.3i. By 5 eV that cross-section has risen further, to 67. The sphere's plasmon needs ε₁ near −3.5 and a small ε₂.", "The remaining notes are on the crystal's structure and ground state.", "The magnetic order is undecided, since a rougher run with opposed spins, which are slight within the atomic spheres, ended near or below parallel spins and wasn't followed up. DFT often gives a metal weak moments that the real one lacks, so this one's may not be real."]}, "run_times": {"this_property": ["r²SCAN single point with independent-particle optics (10 atoms, 432 k-points, 141 bands, k·p interpolation between the k-points, spin-polarised): 74 s on 4 vCPUs (AMD EPYC)."]}}